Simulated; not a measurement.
{"formula": "Fe3Co", "space_group": "P4/nmm", "property": "orbital make-up of the electronic states", "method": {"name": "r²SCAN, with Löwdin's projections of the states", "program": "our DFT code", "known_error": "In our tests on 61 crystals, our DFT code and VASP agreed within 0.05 eV on a centre and 1 point on a share nine times in ten, but another choice of orbitals often changes a share by 10 to 60% of itself, and typically moves a centre by 0.1 eV, or by 0.3 for an early metal's d and 0.7 for a metal's p."}, "notes": ["Our DFT code projects the states on free atoms' orbitals, made orthogonal by Löwdin's method, and our own script averages over energy, so counts and shares are approximate.", "A shell's centre is the mean energy of the middle 80% of its filled states, over all its element's atoms, and its marks are the means around their 10% and 90% points. Its count includes its share of the bonds, so a formally empty shell has one too.", "Energies are from the Fermi level, and states are counted down to −12 eV. A shell may have gaps between its marks, so its centre is a mean and needn't be a level. Weight in a distant band can pull a mark far out, and the centre too.", "Densities of states are of both spins, and are converged to about 5%, except beside narrow peaks and in dips. Those at the Fermi level are averaged over about 0.1 eV, so beside a steep edge they take in its tail.", "The rest of the states lies in shells that aren't named, such as most elements' outer s, or in no orbital, as between the atoms. Most metals' empty p shells aren't projected on, so their neighbours' counts and shares take in part of that weight.", "The remaining notes are on the crystal's structure and ground state.", "r²SCAN puts the magnetic metals Cr, Fe and Co too low in energy beside many of their compounds, so one that has been made can seem unstable, most of all where that element is among its competing phases.", "r²SCAN can give a metal moments that are too large, or that the real one lacks, and can choose the wrong order."], "caution": "The crystal's structure or ground state is in some doubt; see the notes after the results.", "values": {"filled_shells": {"Fe 3d": {"electrons_per_atom": 6.8, "centre_eV": -2.5, "lower_mark_eV": -4.6, "upper_mark_eV": -0.8}, "Co 3d": {"electrons_per_atom": 7.7, "centre_eV": -3.01, "lower_mark_eV": -5.0, "upper_mark_eV": -1.3}}, "states_at_the_fermi_level_per_eV_per_atom": 0.45, "mean_states_per_eV_per_atom_in_ranges_from_the_fermi_level": {"−1.5 to 0 eV": 1.14, "−0.3 to 0 eV": 0.52, "0 to 0.3 eV": 0.5, "0 to 1.5 eV": 0.66}, "shares_at_the_fermi_level_percent": {"Fe 3d": 68, "Co 3d": 15, "the rest": 17}, "states_at_the_fermi_level_per_eV_per_atom_of_its_element": {"Fe 3d": 0.41, "Co 3d": 0.26}}, "structure": {"origin_choice": 2, "cell": {"a": 2.839, "c": 11.459}, "sites": [["Fe", "2c", 0.25, 0.25, 0.0632], ["Fe", "2c", 0.25, 0.25, 0.3173], ["Fe", "2c", 0.25, 0.25, 0.8112], ["Co", "2c", 0.25, 0.25, 0.5605]], "relaxed_in": "r²SCAN", "starting_structure": "a calculated one from the Alexandria database"}, "ground_state": {"method": "r²SCAN", "program": "our DFT code", "energy_above_hull_meV_per_atom": 55, "magnetic_order": "ferromagnetic"}, "notes_on_the_results": {"notes": ["Within 1.5 eV of the Fermi level the density of states, per eV and atom and averaged over about 0.1 eV, is highest (1.89) at the lower end of that range. Within 1.5 eV of the Fermi level it is lowest (0.45) at the Fermi level.", "The remaining notes are on the crystal's structure and ground state.", "Another structure of this formula, one from the Materials Project in space group P4/mmm, lies 50 meV per atom below the crystal."]}, "run_times": {"this_property": ["Our DFT code, r²SCAN single point with density of states (8 atoms, 432 k-points, 3,174-point k-mesh for the density of states, spin-polarised): 36 s on 16 vCPUs (AMD EPYC)."]}}